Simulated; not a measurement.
{"series": "Loss of O2CH from MCl2(O2CH) as a radical, in the gas", "what_changes": "the central atom, M", "about": "These values are gathered from the members' own records, and the series may have further members that aren't given here. A pair of members is compared in the methods that have both. The methods disagree on it if two put it in opposite orders, each by more than any stated margin, and it's otherwise too close to tell if one is within that margin. Signs are counted likewise. A percentage is null where the mean size is within the margin. Agreement between methods doesn't show that they're right.", "quantities": [{"quantity": "the reaction's enthalpy at 298 K, in kJ/mol", "methods_and_checks": ["Single points, in Gaussian bases, on PBE0-D3(BJ) structures, with shared vibrational and spin–orbit terms. CCSD(T) is in a triple-zeta basis, with MP2's correction to quadruple zeta. A member may never have been made. The check that follows covers only the members that are marked as within it. On 36 measured main-group bond enthalpies (nearly all to H, halogens or alkyls, and none of them to Ga or In), ωB97M-V is off by a mean of 10 kJ/mol (3.1%), and passes the marks that were set beforehand."], "members": [{"member": "BCl2(O2CH)", "note": "CCSD(T) is unsure for O2CH, whose T1 diagnostic is 0.050. The DFT code warned of O2CH in CCSD(T) (other roots, reference not lowest), so that method's value is less sure.", "ωB97M-V": 552.7, "PBE0-D3(BJ)": 513.8, "r²SCAN-D4": 484.9, "ωB97M(2)": 546.1, "CCSD(T)": 545.3}, {"member": "AlCl2(O2CH)", "note": "CCSD(T) is unsure for O2CH, whose T1 diagnostic is 0.050. The DFT code warned of O2CH in CCSD(T) (other roots, reference not lowest), so that method's value is less sure.", "ωB97M-V": 577.5, "PBE0-D3(BJ)": 535.6, "r²SCAN-D4": 521.7, "ωB97M(2)": 569.7, "CCSD(T)": 578.3}, {"member": "GaCl2(O2CH)", "note": "CCSD(T) is unsure for O2CH, whose T1 diagnostic is 0.050. The DFT code warned of O2CH in CCSD(T) (other roots, reference not lowest), so that method's value is less sure.", "ωB97M-V": 443.0, "PBE0-D3(BJ)": 414.7, "r²SCAN-D4": 399.9, "ωB97M(2)": 450.6, "CCSD(T)": 457.2}, {"member": "InCl2(O2CH)", "note": "CCSD(T) is unsure for O2CH, whose T1 diagnostic is 0.050. The DFT code warned of O2CH in CCSD(T) (other roots, reference not lowest), so that method's value is less sure.", "ωB97M-V": 401.4, "PBE0-D3(BJ)": 367.6, "r²SCAN-D4": 354.1, "ωB97M(2)": 404.5, "CCSD(T)": 404.3}], "agreement": {"margin": 4.0, "all methods": {"on_each_member's_sign": {"agree": 4, "disagree": 0}, "on_each_pair's_order": {"agree": 6, "disagree": 0}}, "PBE0-D3(BJ) against ωB97M-V": {"on_each_member's_sign": {"agree": 4, "disagree": 0}, "on_each_pair's_order": {"agree": 6, "disagree": 0}, "mean_difference": -35.7, "mean_absolute_difference_as_percent_of_the_mean_size": 7.2, "mean_absolute_difference_in_changes_between_members_as_percent_of_their_mean_size": 7.2}, "r²SCAN-D4 against ωB97M-V": {"on_each_member's_sign": {"agree": 4, "disagree": 0}, "on_each_pair's_order": {"agree": 6, "disagree": 0}, "mean_difference": -53.5, "mean_absolute_difference_as_percent_of_the_mean_size": 10.8, "mean_absolute_difference_in_changes_between_members_as_percent_of_their_mean_size": 12.9}, "ωB97M(2) against ωB97M-V": {"on_each_member's_sign": {"agree": 4, "disagree": 0}, "on_each_pair's_order": {"agree": 6, "disagree": 0}, "mean_difference": -0.925, "mean_absolute_difference_as_percent_of_the_mean_size": 1.3, "mean_absolute_difference_in_changes_between_members_as_percent_of_their_mean_size": 8.8}, "CCSD(T) against ωB97M-V": {"on_each_member's_sign": {"agree": 4, "disagree": 0}, "on_each_pair's_order": {"agree": 6, "disagree": 0}, "mean_difference": 2.62, "mean_absolute_difference_as_percent_of_the_mean_size": 1.3, "mean_absolute_difference_in_changes_between_members_as_percent_of_their_mean_size": 10.5}}}]}